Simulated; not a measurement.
{"formula": "Ba3WO6", "space_group": "Fm-3m", "property": "barrier to an ion's migration", "of": {"ion": "Ba", "charge": 2, "mechanism": "interstitial", "path": "the easiest"}, "method": {"name": "a search for hops in the learned potential PET-MAD, which gave no path to be calculated in r²SCAN", "program": "UPET 0.3.1 and ASE 3.30", "known_error": "For insulators' own interstitials we have compared only four barriers with measurements, and plain r²SCAN was 0.2 to 0.4 eV too low for F in three fluorites, and 0.06 for Ag in AgBr."}, "notes": ["Within one search, any second potential only recalculates the energies, with no atom moved, and its figures aren't given here.", "The values leave out spin–orbit coupling.", "The remaining notes are on the crystal's structure and ground state.", "A real form can lie above another if it is made at high pressure or temperature. DFT can also misrank two forms, as r²SCAN puts rutile above anatase, and hcp Co above bcc.", "In a wide-gap oxide of Ti, V, Nb, Ta, Mo or W, the gap in r²SCAN is typically 0 to 15% below the measured edge of absorption, by our tests."], "values": {"barrier_eV": null}, "structure": {"cell": {"a": 8.852}, "sites": [["Ba", "4a", 0, 0, 0], ["Ba", "8c", 0.25, 0.25, 0.25], ["W", "4b", 0.5, 0.5, 0.5], ["O", "24e", 0.2831, 0, 0]], "relaxed_in": "r²SCAN", "starting_structure": "a calculated one from the Materials Project"}, "ground_state": {"method": "r²SCAN", "program": "dft", "energy_above_hull_meV_per_atom": 106, "magnetic_order": "none"}, "notes_on_the_results": {"notes": ["No barrier is given, since the perfect crystal is unstable in the learned potential PET-MAD: relaxed from small random shifts, its atoms end up to 1.6 Å from their sites, and its energy falls by 79 meV per atom, which is too far for the search to follow hops between those sites. That rests on structures that the potential relaxed and DFT didn't.", "The remaining notes are on the crystal's structure and ground state.", "The crystal lies 106 meV per atom above another structure of this formula, one built by analogy with a form of Sr₃WO₆, in space group P1."]}, "run_times": {"this_property": ["The learned potential PET-MAD, relaxations and nudged elastic bands for an interstitial's hops, unfinished (81 atoms): 66 s on 16 vCPUs (AMD EPYC)."]}}